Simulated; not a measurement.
{"formula": "PbCePa2O8", "space_group": "I-4m2", "property": "refractive index and optical absorption", "method": {"name": "r²SCAN by independent particles, moved to HSE06's gap, without excitons, local fields, phonons or spin–orbit coupling", "program": "dft", "known_error": "In our tests on 54 crystals with direct gaps over 1.2 eV, it missed the refractive index measured below the gap by 3% on average, while Abbe numbers were about a quarter too high, and absorption near the edge was often only half the measured."}, "notes": ["The onsets share the error of HSE06's gap. In our three tests on gaps that end in an empty f level, HSE06 without spin–orbit coupling lay 0 to 1.1 eV above the measured optical gap.", "Coordinates of k are in the reciprocal axes of the conventional cell.", "The remaining notes are on the crystal's structure and ground state.", "Few compounds of Pa have been made, so a missing competing phase is likelier than usual.", "Where empty 5f levels set the gap, that in r²SCAN can be far narrower than a hybrid functional's, and we haven't tested it against measurement."], "caution": "Some of these results are doubtful; see the notes after them.", "values": {"refractive_index_at_long_wavelengths": 2.49, "electronic_permittivity": 6.21, "refractive_index_at_589_nm": 2.48, "refractive_index_at_589_nm_by_polarisation": {"across c": 2.5, "along c": 2.44}, "birefringence_at_long_wavelengths": 0.004, "birefringence_at_589_nm": 0.057, "abbe_number": null, "onset_of_direct_absorption_at_1_per_μm_eV": 1.54, "onset_above_band_gap_eV": 0.25, "onset_of_direct_absorption_at_10_per_μm_eV": 3.29, "direct_absorption_at_589_nm_per_μm": 5.2, "efficiency_of_an_ideal_solar_cell_0.5_μm_thick_by_direct_absorption_percent": 25.2}, "structure": {"cell": {"a": 5.5, "c": 10.855}, "sites": [["Pb", "2a", 0, 0, 0], ["Ce", "2c", 0, 0.5, 0.25], ["Pa", "2b", 0, 0, 0.5], ["Pa", "2d", 0, 0.5, 0.75], ["O", "16j", 0.2294, 0.2393, 0.6299]], "relaxed_in": "r²SCAN", "starting_structure": "a calculated one from the Alexandria database"}, "ground_state": {"method": "r²SCAN", "program": "dft", "energy_above_hull_meV_per_atom": 23, "magnetic_order": "none"}, "notes_on_the_results": {"notes": ["Every transition is moved up by 0.89 eV, which makes the least direct gap 1.43 eV, as in HSE06. The band gap in HSE06 is 1.29 eV, and without phonons nothing is absorbed between the two.", "The transition across r²SCAN's least direct gap, at the zone-boundary point k = (0.5, 0.5, 0.5), is forbidden or nearly so: its Kane energy 2|p|²/m is under 0.01 eV. No transition at that point up to 3.0 eV higher has a mean Kane energy of 1 eV.", "The polarisations' onsets lie close together: their spread, from where one reaches 1 per μm to where all do, is 0.03 eV.", "Up to 8 eV, the mean ε₂, smoothed by 0.1 eV, has 5 peaks, of which the lowest in energy and the most prominent are 1.7 at 1.8 eV, 3.9 at 3.8 eV, 6.0 at 5.5 eV and 5.4 at 7.6 eV.", "Light of 589 nm lies above the direct gap, so the index there is the real part of a complex one, which we haven't tested and which can change fast with the wavelength. The mean index doesn't rise from 656 nm to 486, where it is 2.54 and 2.50, so it has no Abbe number.", "Sunlight (AM1.5G) offers 36.1 mA/cm² above the band gap of 1.29 eV, of which a film 500 nm thick on a mirror, with no reflection at its front, absorbs 27.8 by direct transitions. With only the radiative loss of a perfect absorber with that gap, a film's efficiency would be 25.2%. That is as uncertain as the absorption near the edge.", "The shift exceeds the gap that it corrects, so the strength of the absorption near the edge is uncertain. If p, d or f levels of Pb and Pa form a band edge, spin–orbit coupling mixes them, which can brighten a weak or forbidden transition, though not one that parity forbids. r²SCAN misplaces the f levels of Ce and Pa, so the transitions from or to them are unreliable.", "Spin–orbit coupling, which is left out, narrows the least direct gap by 0.15 eV, and may move the onsets by as much."]}, "run_times": {"this_property": ["HSE06 single point with band energies (12 atoms, 5×5×5 k-mesh, bands at 4 k-points): 58 s on 16 vCPUs (AMD EPYC).", "r²SCAN single point with independent-particle optics (12 atoms, 200 k-points, 100-point k-mesh for the optics, 122 bands, k·p interpolation between the k-points): 38 s on 4 vCPUs (AMD EPYC).", "r²SCAN single point with independent-particle optics (12 atoms, 200 k-points, 1 k-point for the optics, 52 empty bands): 31 s on 4 vCPUs (AMD EPYC).", "Together these used 20 vCPU-minutes."]}}